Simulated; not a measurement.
{"formula": "Ba2CaF6", "space_group": "Immm", "property": "point defect", "of": {"defect": "Li on Ca's site"}, "method": {"name": "r²SCAN supercell at one k-point, searched from several starting structures in PBEsol, relaxed in VASP, given its energies by single points in our DFT code, corrected for its size, and set against HSE06's band edges", "program": "VASP 6.6.1 for the supercells' structures, with our DFT code for their energies, our DFT code for the band edges and the permittivity, and pydefect 0.10.1 for the correction", "known_error": "Twenty-four acceptors' levels were 0.26 eV from measured ones on average, and mostly too deep, and localised holes were up to 0.8 eV too deep; formation energies were 0.5 eV off for Schottky and Frenkel pairs, nearly all in halides, and a like calculation of neutral oxygen vacancies was 0.8 eV off. All those tests but the oxygen vacancies' had VASP's energies for the supercells, and not our DFT code's. The cells weren't relaxed again in our DFT code, which would usually change the energies only slightly. A capture's relaxation and emission peak are more sensitive to that."}, "notes": ["Charges from +1 to −1 were calculated, in a supercell of 72 atoms whose images lie 10.3 Å apart. There, at one mean-value k-point, away from Γ, VASP relaxed twelve defect structures with PBEsol, and then, with r²SCAN, the best at each charge that the defect held. A relaxation stops, often at its first step in the second functional, once it is predicted to gain under 4 meV more in the first or 8 meV in the second, and that gain is counted. One that runs out of steps may have up to 50 meV left. The size correction (after Kumagai and Oba) uses a static permittivity of 7.6 to 11.1 by axis.", "The remaining notes are on the crystal's structure and ground state.", "The gap of a halide in r²SCAN is typically 25 to 35% too narrow, by our tests."], "caution": "Some of these results are doubtful; see the notes after them.", "structure": {"cell": {"a": 4.219, "b": 5.993, "c": 12.493}, "sites": [["Ba", "4i", 0, 0, 0.3368], ["Ca", "2a", 0, 0, 0], ["F", "4h", 0, 0.278, 0.5], ["F", "8l", 0, 0.2347, 0.1536]], "relaxed_in": "r²SCAN", "starting_structure": "a calculated one from the Alexandria database"}, "values": {"host_band_gap_eV": 8.66, "stable_charges": [0, -1], "further_charges_may_be_stable": true, "transition_levels": [{"charges": "0/-1", "above_valence_band_eV": 2.62, "below_conduction_band_eV": 6.04, "kind": "hole localised at the defect"}], "formation_energy_with_fermi_level_at_valence_band_top_eV": {"+1": null, "0": 1.01, "-1": 3.63}, "formation_energy_with_fermi_level_in_mid_gap_eV": -0.7, "growth_for_these_energies": {"favours_the_defect": "most", "chemical_potentials_from_elements_at_0_K_eV": {"Li": -5.34, "Ca": -10.55}, "in_equilibrium_with": ["the phases into which the crystal would decompose, in its place", "F₂ gas at 1000 K and 1 bar", "solid BaF₂ from the Materials Project", "solid CaF₂ from the Materials Project", "solid LiBaF₃ from the Materials Project"]}, "unpaired_electrons": {"0": 1, "-1": 0}, "capture_of_a_carrier": {"charge_before": 0, "captures": "electron", "zero_phonon_line_eV": 6.04, "relaxation_energy_eV": 2.7, "mean_phonon_energy_meV": 51, "huang_rhys_factor": 52.6, "classical_barrier_to_nonradiative_capture_eV": 1.03, "emission_peak_if_radiative_eV": 3.34, "emission_width_at_300_K_eV": 1.01}}, "ground_state": {"method": "r²SCAN", "program": "our DFT code", "energy_above_hull_meV_per_atom": 43, "magnetic_order": "none"}, "notes_on_the_results": {"notes": ["Aligned by the mean electrostatic potential, HSE06's valence-band top lies 1.02 eV below r²SCAN's, and its conduction-band bottom 0.39 eV above r²SCAN's, whose gap is 7.25 eV with the supercell's settings. Unless it is said below, a deep level stays put while those edges move, so its depth changes by that edge's shift.", "The formation energies and levels are from single points in our DFT code with r²SCAN, at the same k-point, on the structures that VASP relaxed: the perfect cell's and the defect's at charges of +1, 0 and −1, and also as the trapped hole distorts it. The elements' energies are our DFT code's too, as the chemical potentials are. The structures, the spins, the orbitals that decide which states count and the relaxation that follows a capture are VASP's. So are r²SCAN's own gap and band edges above, and the energy by which the perfect crystal traps a carrier, which therefore compares only roughly with the energies here.", "At the level (0/−1) the hole is localised on a pair of F that were 2.92 Å apart. Its energy is taken from the orbital that it empties, in the distorted cell with that orbital filled, since r²SCAN would spread it out, and moves with the valence-band top from r²SCAN to HSE06. It isn't known whether the defect can turn positive, since no starting structure put a second hole into the first one's distortion.", "At a charge of −1, it has 4 F at 1.97 to 2.06 Å, where Ca had 8 F at 2.38 to 2.49 Å (of which 4 F are now 3.28 to 3.74 Å away), and lies 1.1 Å off the site. At a charge of 0 the defect has the localised hole. It is shared by two F, which close from 2.92 to 1.99 Å and hold 48% and 47% of its orbital.", "These energies put the crystal 43 meV per atom above its competing phases of other formulas, so it is taken as level with them, which narrows the chemical potentials' range or fixes them.", "At a charge of 0 the defect can capture an electron from the conduction-band bottom, which frees 6.04 eV. The atoms then move, by 4.1 amu^½ Å in mass-weighted distance, and give 2.70 eV to phonons, so the emission peaks at 3.34 eV. Of that relaxation, 0.57 eV is the correction for the cell's size, mostly for the ions' polarisation beyond it. The motion and its forces are only those within the cell. By the forces that set off that motion, the phonons' mean energy is 51 meV, and so the Huang–Rhys factor is 53. That makes the band 0.88 eV wide at half its height in the cold, and 1.01 eV at 300 K. The two states' parabolas cross 1.0 eV up, which is the classical barrier to capture without light. Any error in HSE06's gap passes into these energies. Stiff modes rule the phonons' mean energy, so the Huang–Rhys factor is a lower bound. The electron is taken from its band's edge, though by this method it first traps itself in this crystal, by perhaps 0.68 eV, which would lower the zero-phonon line by as much. In our tests in GaN, this method's emission peaks were 0.15 to 0.9 eV too low.", "By this method a hole also traps itself in the perfect crystal, by 2.13 eV, so no more than the rest of its depth binds it to the defect.", "F₂ is taken as no richer than at 1000 K and 1 bar, and all else is at 0 K. With the Fermi level less than 5.03 eV below the conduction-band bottom its energy is below zero, so it would form until it had pushed the Fermi level back.", "Only the nearest neighbours are listed, so longer bonds may be left out. HSE06 often makes so wide a gap too narrow, by a few tenths of an eV or, in the widest, by over 2 eV, so levels may lie further from one edge or both than is given, and one just inside the true gap may be missed. The edges' error also passes into the formation energies of charged states, and of those with a shallow or localised carrier.", "With two or more holes, this defect may have a lower structure than the search found, since the atoms around it can then bond or move in more ways than were tried. So the values that this is likeliest to change aren't given, and the others are for the structures that were found."]}, "run_times": {"this_property": ["Our DFT code, r²SCAN single point (9 atoms, 64 k-points): 6 s on 4 vCPUs (Intel Xeon).", "Our DFT code, HSE06 single point with band energies (9 atoms, 48 k-points, bands at 5 k-points): 29 s on 16 vCPUs (AMD EPYC).", "Our DFT code, r²SCAN single point with band energies (9 atoms, 135 k-points, bands at 4 k-points): 9 s on 4 vCPUs (Intel Xeon).", "Our DFT code, r²SCAN DFPT Γ-point phonons, permittivity and Born charges with their ground state (9 atoms, 64 k-points, further k-points of its own for the field's response): 17 s on 16 vCPUs (AMD EPYC).", "pydefect, finite-size charge corrections, 21 runs: 2 to 4 s each on 4 vCPUs, summing to 45 s.", "Our DFT code, r²SCAN single point, 5 runs (72 atoms, 1 k-point): from 33 s (charged cell) to 2.6 min (spin-polarised) on 4 vCPUs (Intel Xeon), summing to 5.8 min.", "Our DFT code, r²SCAN single point with band energies (9 atoms, 135 k-points, bands at 18 k-points): 9 s on 4 vCPUs (Intel Xeon).", "Its runs, timed or not, include those on the perfect crystal, and any on an element, but not those behind its hull of competing phases."]}}